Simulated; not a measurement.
{"property": "adsorption energy", "adsorbate": "BMe3", "adsorbate_name": "trimethylborane", "adsorbate_formula": "C3H9B", "surface": "bare monoclinic HfO₂(-111)", "series": ["Adsorption of compounds of B on bare monoclinic HfO₂(-111), changing the ligands", "Adsorption of the compounds MMe3 on bare monoclinic HfO₂(-111), changing the central atom M", "Adsorption of BMe3 on bare oxides, changing the oxide", "Adsorption of BMe3 on monoclinic HfO₂(-111), changing how the surface is ended"], "definition": "The energy of the slab with one adsorbate, less those of the relaxed clean slab and the free adsorbate, so that a negative one means binding. It has no zero-point, thermal or spin–orbit term.", "method": "Plane-wave PAW DFT, with a dipole correction and Gaussian smearing of 0.01 eV, extrapolated to none. r²SCAN+rVV10 relaxed the slabs at a cutoff of 570 eV with the Γ point. rev-vdW-DF2, RPBE-D3, HSE06-D3 and ωB97M-V are self-consistent single points on those structures, at 510 eV (570 for ωB97M-V). D3 is the dftd3 library's, with zero damping for RPBE and Becke–Johnson damping for HSE06. The free adsorbate is in a box, at Γ, relaxed from a conformer that the learned potential OrbMol chose. The DFT code's cutoffs are the middle of a smooth edge, and its single points have its search for lower electronic states. The slab's runs have no spin, and that with the adsorbate was tested for a magnetic state.", "slab": "The slab was cut from the bulk crystal, with 3 trilayers, of which the lowest is held. Its back is bare and relaxed. Its cell has 72 O and 36 Hf, and one adsorbate on one side, which is 0.76 per nm².", "search": "The learned potential PET-MAD with D3 and another learned potential proposed poses from 240 starts and 48 further moves. DFT took a few steps in 8 trials, and went on to relax 3. The search was for the whole molecule, and didn't look for its reactions, whose products may lie much lower. Starts were put in contact, so a barrier may lie between the gas and a structure here.", "known_errors": "Against 25 measured energies of small molecules on bare MgO, TiO₂ and ZnO, r²SCAN+rVV10 passed our check. It missed them by 0.12 eV on average (20% of their mean), always binding too strongly, and changes between like cases by 0.08 eV (23%). The other methods' errors in the energies were 9% in rev-vdW-DF2, 17% in RPBE-D3, 24% in HSE06-D3 and 19% in ωB97M-V. None of those adsorbates had B, so this case counts as unchecked. In 76 adsorptions of molecules on silicon and, less often, its oxide and nitride, mostly weak ones, the mean differences from our values corrected to CCSD(T) were 8% (0.05 eV) for r²SCAN+rVV10, 10% for rev-vdW-DF2, 12% for ωB97M-V, 15% for RPBE-D3 and 17% for HSE06-D3. In 70 random cases, two searches that were at least as thorough as this one differed by over 0.05 eV in five (by up to 1.2 eV, or about 50%), and in a sixth only one of them found a minimum with the molecule whole. So a lower structure is missed in a few per cent or more. In 25 cases, 1.3 to 2 times the area moved the energy by 0.02 eV on average (1%), and 0.19 at most. In 27 cases on nine crystalline faces, a slab half as thick again moved it by 0.01 eV on average (1%) and 0.08 at most, but on rutile TiO₂(110) the thickness moved it by up to 0.3 eV (12%).", "adsorption_energy_eV": {"r²SCAN+rVV10": -1.38, "rev-vdW-DF2": -1.06, "RPBE-D3": -0.87, "HSE06-D3": -1.5, "ωB97M-V": -1.42}, "agreement": "The 5 functionals agree on the sign. They span 0.63 eV, or 46% of r²SCAN+rVV10's value.", "log10_of_the_desorption_rate_per_s": {"about": "Only an estimate, which takes the binding energy for the barrier. Its prefactor of 1e16 per second is assumed, and could be off by two or three powers of ten. Each 0.1 eV of error in the energy is about another, and r²SCAN+rVV10 mostly binds too strongly, so the true rate is probably higher, and may lie outside the range. A reaction may come first.", "150 °C": {"r²SCAN+rVV10": 0, "range_over_the_functionals": [-2, 6]}, "300 °C": {"r²SCAN+rVV10": 4, "range_over_the_functionals": [3, 8]}}, "in_r²SCAN+rVV10": {"geometry": {"about": "A bond here is a distance within 0.4 Å of the sum of two covalent radii, or 0.3 Å with H.", "binding": "Its B is bonded to 1 O of the surface; 3 of its C are each bonded to 1 Hf of the surface.", "bonds_to_the_surface": {"adsorbate B (which had bonds to 3 C) to surface O (which had bonds to 3 Hf)": {"ang": [1.59], "bond_index_ICOBI": [0.68]}, "adsorbate C (which had bonds to 1 B and 3 H) to surface Hf (which had bonds to 6 O)": {"ang": [2.64, 2.72, 2.87], "bond_index_ICOBI": [0.14, 0.12, 0.08]}}, "height_of_its_lowest_B_over_the_outermost_O_ang": 1.02, "its_most_changed_bonds_free_and_adsorbed_ang": {"B–C": [[1.567, 1.64], [1.567, 1.637], [1.568, 1.621]], "C–H": [[1.091, 1.108], [1.091, 1.106], [1.093, 1.102], [1.091, 1.098]]}, "angles_free_and_adsorbed_deg": {"at its bonded B": [[119.6, 120.1, 120.3], [107.3, 113.0, 113.4]]}, "largest_move_in_the_slab_but_for_H_ang": {"O": 0.19}, "shortest_distance_to_its_periodic_images_ang": 7.84}, "parts_of_the_energy_eV": {"straining_the_slab": 0.28, "straining_the_adsorbate": 1.1, "joining_the_two_in_those_shapes": -2.76}, "rVV10's_term_within_the_whole_eV": -0.49, "bader_charges_e": {"net_on_the_adsorbate's_atoms": 0.02, "at_its_closest_bonds_before_and_after": {"adsorbate B (which had bonds to 3 C)": [2.08, 2.08], "surface O (which had bonds to 3 Hf)": [-1.39, -1.47], "adsorbate C (which had bonds to 1 B and 3 H)": [-0.67, -0.69], "surface Hf (which had bonds to 6 O)": [2.69, 2.71]}}, "dipole_of_the_free_adsorbate_debye": 0.04, "shift_of_the_vacuum_level_on_adsorption_eV": -0.17, "other_relaxed_structures": [{"binding": "1 of its C is bonded to 1 Hf of the surface; its B is bonded to 1 O of the surface.", "closest_bonds": ["adsorbate C (which had bonds to 1 B and 3 H) to surface Hf (which had bonds to 6 O), 2.54 Å", "adsorbate B (which had bonds to 3 C) to surface O (which had bonds to 2 Hf), 1.54 Å"], "energy_from_the_same_zero_eV": -1.28}, {"binding": "Its H is near enough to the surface's Hf for a long or partial bond.", "closest_bonds": ["adsorbate H (which had bonds to 1 C) to surface Hf (which had bonds to 6 O), 2.56 Å"], "energy_from_the_same_zero_eV": -0.66}], "structure": {"about": "In Å, from the slab's nearest atom, with z along the outward normal.", "cell_ang": [[11.87, 0.0, 0.0], [-4.945, 11.033, 0.0], [0.0, 0.0, 30.0]], "adsorbate": ["B -0.27 0.02 1.57", "C 0.53 -1.25 2.17", "H 0.46 -1.30 3.26", "H 1.61 -1.19 1.94", "H 0.15 -2.25 1.87", "C -1.89 -0.09 1.76", "H -2.08 -0.19 2.84", "H -2.47 0.83 1.53", "H -2.41 -0.96 1.33", "C 0.21 1.45 2.22", "H -0.05 1.38 3.28", "H -0.34 2.34 1.89", "H 1.28 1.66 2.23"], "nearest_atoms_of_the_slab": ["O 0.00 0.00 0.00", "O -3.64 -2.65 0.55", "O 2.71 1.03 0.54", "O -0.03 3.82 0.07", "O -0.70 -3.66 0.10", "Hf -2.00 0.41 -0.82", "Hf 0.53 -2.12 -0.56", "Hf 1.15 1.92 -0.28", "O -3.94 -0.15 -0.56", "O -3.12 2.18 -0.58", "O 2.53 -1.50 -0.59", "O -1.51 -1.59 -1.33", "O 1.74 -3.83 -0.38", "Hf -5.17 -1.81 -0.37", "Hf -2.56 -3.50 -0.87", "O 2.40 3.57 -0.37", "O -0.76 1.95 -1.54", "Hf -5.13 1.61 -0.63", "Hf -1.89 3.85 -0.88", "O -2.97 4.66 0.56", "Hf 3.71 0.18 -0.90"]}}, "orbital_levels_from_the_vacuum_eV": {"about": "A thin slab's edges differ from a thick crystal's, and may be those of either face. An empty level within 1.2 eV of the vacuum is left out.", "r²SCAN+rVV10": {"clean_slab_over_the_whole_zone": {"highest_filled": -6.84, "lowest_empty": -2.36}, "free_adsorbate": {"highest_filled": -7.38}, "clean_slab_on_the_mesh": {"highest_filled": -6.86, "lowest_empty": -2.3}, "with_the_adsorbate_on_the_mesh": {"highest_filled": -6.69, "lowest_empty": -2.17, "shares_of_those_on_the_adsorbate": [0.08, 0.01]}}, "HSE06": {"clean_slab_over_the_whole_zone": {"highest_filled": -7.52, "lowest_empty": -1.91}, "free_adsorbate": {"highest_filled": -8.11}, "with_the_adsorbate_on_the_mesh": {"highest_filled": -7.38, "lowest_empty": -1.72, "shares_of_those_on_the_adsorbate": [0.32, 0.01]}}}, "runs_below": "They are those on the slab with its adsorbate, and any that ran out of memory. The references' had like inputs, and are left out with their warnings. The first steps were stopped after six on purpose, which the DFT code can call a failure.", "run_times": ["relaxations with a learned potential, and not DFT (121 atoms): 36 s on one shared H100.", "search for poses with the learned potential PET-MAD-S 1.6.0 and D3 (121 atoms): 1,271 s on 16 vCPUs (AMD EPYC).", "r²SCAN+rVV10 first steps from several poses in the DFT code, 2 runs (121 atoms): 1,049 to 1,051 s each on 8 vCPUs (Intel Xeon).", "r²SCAN+rVV10 relaxation, 3 runs (121 atoms): 247 to 707 s each on 8 vCPUs (Intel Xeon).", "run in the DFT code that needed more memory, 4 runs: 245 to 1,303 s each on 8 vCPUs (AMD EPYC, Intel Xeon).", "r²SCAN+rVV10 single point, 3 runs (121 atoms): 220 to 422 s each on 16 vCPUs (AMD EPYC, Intel Xeon).", "rev-vdW-DF2 and RPBE single points (121 atoms): 202 s on 8 vCPUs (Intel Xeon).", "HSE06 single point (121 atoms): 2,375 s on 8 vCPUs (Intel Xeon).", "ωB97M-V single point (121 atoms): 2,152 s on 16 vCPUs (AMD EPYC)."]}